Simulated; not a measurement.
{"formula": "La2Bi", "space_group": "I4/mmm", "property": "surface energy and work function", "of": {"face": "(1 0 1)", "termination": "half a plane of La, with La at 0.82 Å and Bi at 1.64 Å beneath it as cut"}, "method": {"name": "r²SCAN+rVV10 on a slab", "program": "dft", "known_error": "In our r²SCAN tests on four faces of Fe and Ni, work functions were 0.25 to 1.0 eV too low, and Fe's mean surface energy matched measurement; other magnets' are untested."}, "notes": ["Those differ slightly, which adds to the error of any difference between the runs, and can by itself fail a check.", "The slab was started in the crystal's magnetic order, and no other was tried at the face.", "The surface stress is rough: in our test on one face of a metal, it went from 0.8 to 1.9 N/m with the mesh and the thickness.", "The cut leaves half of one plane on each side, and a face that ends in a whole plane can have very different values.", "The cut breaks 17.8 La–La (3.30 to 4.17 Å) and 13.4 La–Bi (3.40 to 3.46 Å) bonds per nm², for the two new faces together.", "The slab is bare and stoichiometric. A learned potential (PET-OMat) chose its cut and starting positions, from which r²SCAN+rVV10 relaxed it. A reconstruction may have been missed, and no other thickness was tried.", "The values leave out spin–orbit coupling."], "caution": "The crystal's structure or ground state is in some doubt; see the notes after the results.", "values": {"surface_energy_J_per_m2": 1.03, "work_function_eV": 2.75, "tensile_surface_stress_averaged_over_directions_N_per_m": 0.9, "outer_atoms_move_out_from_slab_middle_A": {"La": 0.06}}, "structure": {"cell": {"a": 4.661, "c": 18.698}, "sites": [["La", "4c", 0, 0.5, 0], ["La", "4e", 0, 0, 0.1815], ["Bi", "4e", 0, 0, 0.3636]], "relaxed_in": "r²SCAN+rVV10", "starting_structure": "a calculated one from the Materials Project", "slab": {"atoms": 36, "thickness_A": 13.6, "surface_cell": {"a": 4.66, "b": 19.27, "gamma": 90.0}}}, "ground_state": {"method": "r²SCAN+rVV10", "program": "dft", "energy_above_hull_meV_per_atom": 0, "magnetic_order": "ferromagnetic"}, "notes_on_the_results": {"notes": ["Another cut of this face gives 1.01 J/m², as the mean of its two sides.", "Another cut of this face gives 1.04 J/m², as the mean of its two sides.", "The remaining notes are on the crystal's structure and ground state.", "DFT often gives a metal weak moments that the real one lacks, so this one's may not be real."]}, "run_times": {"this_property": ["The learned potential PET-OMat, first guess at the structure, which DFT may not use (6 atoms): 12 s on 4 vCPUs (AMD EPYC).", "The learned potential PET-OMat, screening and relaxations of candidate slabs, 3 runs (at most 96 atoms): from 40 s (1 face) to 2.4 min (12 faces) on 16 vCPUs, summing to 3.8 min.", "r²SCAN+rVV10 relaxation in a fixed cell, 6 runs (spin-polarised, cell with vacuum): from 38 s (12 atoms, 64 k-points, 5 steps) to 18 min (48 atoms, 12 k-points, 10 steps) on 16 vCPUs (AMD EPYC), summing to 50 min.", "r²SCAN+rVV10 single point, 10 runs (spin-polarised): from 41 s (12 atoms, 144 k-points, cell with vacuum) to 9.2 min (18 atoms, 72 k-points, cell with vacuum) on 16 vCPUs (AMD EPYC), summing to 36 min.", "r²SCAN+rVV10 relaxation in a fixed cell (18 atoms, 32 k-points, spin-polarised, cell with vacuum, 6 steps): 40 min on 16 vCPUs (AMD EPYC).", "r²SCAN+rVV10 single point, with its SCF unconverged (18 atoms, 72 k-points, spin-polarised, cell with vacuum): 26 min on 16 vCPUs (AMD EPYC).", "r²SCAN+rVV10 single point (18 atoms, 72 k-points, spin-polarised, cell with vacuum): 35 min on 32 vCPUs (AMD EPYC).", "Together these used 60 vCPU-hours.", "These runs were for 6 cuts of its faces together."]}}